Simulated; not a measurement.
{"formula": "Cd4TeSe2S", "space_group": "I-42m", "property": "point defect", "of": {"defect": "S vacancy"}, "method": {"name": "r²SCAN+rVV10 supercell at one k-point, searched from several starting structures in PBEsol, corrected for its size, and set against HSE06's band edges", "program": "VASP 6.6.1, with our DFT code for the band edges and the permittivity, and pydefect 0.10.1 for the correction", "known_error": "Seven anion vacancies' levels were 0.6 eV from measured ones on average; formation energies were 0.5 eV off for Schottky and Frenkel pairs, nearly all in halides, and a like calculation of neutral oxygen vacancies was 0.8 eV off."}, "notes": ["Charges from +2 to −2 were calculated, in a supercell of 48 atoms whose images lie 11.5 Å apart. There, at one mean-value k-point, away from Γ, VASP relaxed 13 defect structures with PBEsol, and then, with r²SCAN+rVV10, the best at each charge that the defect held. A relaxation stops, often at its first step in the second functional, once it is predicted to gain under 4 meV more in the first or 8 meV in the second, and that gain is counted. One that runs out of steps may have up to 50 meV left. The size correction (after Kumagai and Oba) uses a static permittivity of 10.0.", "The remaining notes are on the crystal's structure and ground state.", "Without spin–orbit coupling, a narrow gap in r²SCAN+rVV10 of a compound of Sb, Te, Hg or Tl can be too wide as well as too narrow.", "With spin–orbit coupling a gap in r²SCAN+rVV10 is usually too narrow, so it needn't be nearer the real one than the gap without."], "structure": {"cell": {"a": 6.148, "c": 12.239}, "sites": [["Cd", "8i", 0.2318, 0.2318, 0.6266], ["Te", "2a", 0, 0, 0], ["Se", "4d", 0, 0.5, 0.25], ["S", "2b", 0, 0, 0.5]], "relaxed_in": "r²SCAN+rVV10", "starting_structure": "a calculated one from the Alexandria database"}, "values": {"host_band_gap_eV": 1.56, "stable_charges": [2, 0], "transition_levels": [{"charges": "+2/0", "above_valence_band_eV": 0.73, "below_conduction_band_eV": 0.82}], "formation_energy_with_fermi_level_at_valence_band_top_eV": {"+2": -0.26, "0": 1.21, "-1": 2.89, "-2": 4.79}, "formation_energy_with_fermi_level_in_mid_gap_eV": 1.21, "growth_for_these_energies": {"favours_the_defect": "most", "chemical_potentials_from_elements_at_0_K_eV": {"S": -1.57}, "in_equilibrium_with": ["the phases into which the crystal would decompose, in its place", "elemental Cd", "solid CdS from the Materials Project"]}, "opposite_growth": {"chemical_potentials_from_elements_at_0_K_eV": {"S": -0.54}, "in_equilibrium_with": ["the phases into which the crystal would decompose, in its place", "elemental Te", "solid CdS from the Materials Project", "solid CdTe from the Materials Project"], "adds_to_formation_energy_eV": 1.03}}, "ground_state": {"method": "r²SCAN+rVV10", "program": "our DFT code", "energy_above_hull_meV_per_atom": 11, "magnetic_order": "none"}, "notes_on_the_results": {"notes": ["Aligned by the mean electrostatic potential, HSE06's valence-band top lies 0.26 eV below r²SCAN+rVV10's, and its conduction-band bottom 0.23 eV above r²SCAN+rVV10's, whose gap is 1.07 eV with the supercell's settings. These values leave out spin–orbit coupling, which narrows the ground state's gap by 0.12 eV. Unless it is said below, a deep level stays put while those edges move, so its depth changes by that edge's shift.", "The level (+2/0) takes more than one electron at once (negative U), and there the charge +1 lies 0.76 eV higher by a hydrogen-like estimate. No negative state was found to be stable in the gap (though the crossing (0/−1) lies only 0.13 eV inside the conduction band).", "At a charge of +2, its 4 nearest Cd (at first 2.54 Å away) move about 0.7 Å outwards. At a charge of 0, its 4 nearest Cd (at first 2.54 Å away) move about 0.45 Å inwards.", "At a charge of −2 it or the atoms near it can rearrange, but the best such structure that was found misses being stable by 0.47 eV where it comes nearest: its 4 nearest Cd (at first 2.54 Å away) move about 0.4 Å inwards.", "These energies put the crystal 11 meV per atom above its competing phases of other formulas, which is within the functional's error, so it is taken as level with them, which narrows the chemical potentials' range or fixes them.", "With the Fermi level less than 0.13 eV above the valence-band top its energy is below zero, so it would form until it had pushed the Fermi level back."]}, "run_times": {"this_property": ["Our DFT code, r²SCAN single point, 2 runs (8 atoms): 5 s (36 k-points) and 15 s (200 k-points) on 4 vCPUs (AMD EPYC).", "Our DFT code, r²SCAN single point with band energies, 2 runs (8 atoms, 36 k-points): 4 s (bands at 3 k-points) and 19 s (bands at 49 k-points) on 4 vCPUs.", "Our DFT code, HSE06 single point (8 atoms, 75 k-points): 49 s on 16 vCPUs (AMD EPYC).", "Our DFT code, r²SCAN single point with band energies (8 atoms, 75 k-points, bands at 4 k-points): 10 s on 4 vCPUs (AMD EPYC).", "Our DFT code, r²SCAN DFPT Γ-point phonons, permittivity and Born charges with their ground state (8 atoms, 5×5×5 k-mesh, 7×7×7 k-mesh for the density and further k-points of its own for the field's response): 66 s on 16 vCPUs (AMD EPYC).", "pydefect, finite-size charge corrections, 13 runs: 2 to 3 s each on 4 vCPUs (Intel Xeon), summing to 27 s.", "Its runs, timed or not, include those on the perfect crystal, and any on an element, but not those behind its hull of competing phases."]}}